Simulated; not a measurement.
{"property": "hyperfine couplings of a paramagnetic defect, as ESR and ENDOR would see them", "host": "β-Ga₂O₃", "formula": "Ga2O3", "defect": "Sr on a site of Ga", "symbol": "Sr_Ga", "charge": 2, "spin_S": "3/2", "lies_on": "site 2 of Ga's 2 kinds (6 O at a mean 2.00 Å in the crystal)", "method": "Every coupling is calculated by DFT, and not measured, in the plane-wave PAW program VASP 6.6.1 (a patched build), with the tensors as in Szász, Hornos, Marsman and Gali (Phys. Rev. B 88, 075202). Each is under its method's name: the screened hybrid HSE06; DD-PBE0, an unscreened hybrid with a share of 1/ε∞ = 0.265 of exact exchange (with ε∞ from r²SCAN in our DFT code); the meta-GGA r²SCAN; or the GGA PBEsol. With less exact exchange a trapped carrier tends to spread further. The cell has 170 sites, on r²SCAN's lattice from our DFT code, with the Γ point alone, a cutoff of 405 eV and the PAW files Ga_d_GW, O and Sr_sv_GW. The starting structure and the spin came from an earlier search over sites, shapes and spins, in r²SCAN and HSE06 in our DFT code. HSE06 relaxed it at that spin, aiming at forces under 0.05 eV/Å. Each method was then made self-consistent at that one structure and spin, from HSE06's orbitals. The contact term includes VASP's perturbative term for the core's polarisation at O, which VASP finds with a GGA's potential in every method. It leaves out the frozen core's polarisation at Ga and Sr. No zero-field splitting is given, since this method can't give one for spins on heavier atoms or on separate anions. The calculation is scalar-relativistic, with no spin–orbit coupling, and so has no g shift and no orbital term. It has no vibrations either. Nuclear spins, moments and abundances are from EasySpin's table, after Stone (IAEA INDC(NDS)-0658 and 0650).", "lab_check": "For nuclei other than transition-metal guests' own, the method passed its check against 73 measured couplings of 45 centres: HSE06's median error in a coupling's size was 7%, with 65 within 30%. DD-PBE0's was 7%, r²SCAN's 10% and PBEsol's 19%. HSE06's median error in 16 measured quadrupole couplings' sizes was 8%, and 58 of 71 centres had the point group of their source's model. Signs weren't checked, and many of the measured values were read from abstracts or from others' tables. Another 8 measured centres have no finished calculation.", "known_error": "In tests in HSE06 on a few centres, the largest coupling of the atom with the most spin changed by up to 7% in a cell twice as large (5 centres, in SiC, AlN, Si₃N₄ and HfO₂), by up to 3% with a higher cutoff and finer grids (9 centres), and by under 1% when relaxed further (10). In the first two of those tests, weaker couplings changed by up to 11% and 6%. All of those were at the Γ point. For five more centres in smaller cells of InGaZnO₄, In₂O₃ and ZnO, three of them at a mean-value point, the higher cutoff and finer grids changed none by over 4%. In narrower gaps the spin reaches further, and the errors are larger: for Se⁺ in Si, in PBEsol, 512 sites on a mesh changed the nearest Si's coupling by about 20%, and a weaker one by over a factor of two. Each PAW file was tested on a few small radicals or free ions, against all-electron X2C in PySCF in the same functional, with the coupling's operator by our own code. Each isotope below has VASP's error in a for the worst test with s-like spin, and for the worst with pure p or d spin, whose a comes from polarisation alone, where there was such a test. Those errors are percentages of the all-electron HSE06 value, and a positive one lies on the side away from zero. With p or d spin, much of r²SCAN's and PBEsol's difference from HSE06 in a is this error in the core's treatment, so b and the atoms' spins compare the functionals more fairly. The field gradients weren't tested in that way. Quadrupole couplings of B, Zn, Ga, Ge and In may be somewhat off. Searching 47 defects again, with three times the random moves, found a state that was over 0.1 eV lower at 5 of their 154 stable charges (3%), all in oxides.", "definitions": "Couplings are for H = S·A·I, with the state's whole spin S, and include the sign of the isotope's magnetic moment. The isotropic part a is the contact term. The axial part b is half of the dipolar principal value of largest size, so an axial tensor has a + 2b along its axis and a − b across it. At g = 2, 28.0 MHz splits a line by 1 mT. Vzz is the electric field gradient's principal value of largest size, and η is |Vxx − Vyy|/|Vzz|. In the methods other than HSE06, b and Vzz are from the principal values whose axes lie nearest to HSE06's. An atom's spin is the net spin, in electrons, of all the space that is nearer to it than to any other atom, so a vacancy's is shared among its neighbours. The parts by angular momentum are those within its PAW sphere, which misses much of a diffuse orbital and can take in some of a neighbour's. Places are in Å from the defect's middle. They and the axes are in the Cartesian frame of the primitive cell below. A small v is a vacancy.", "notes": ["The search met a lower state, at this charge or another, in which the host had rearranged further or another defect had formed. That state wasn't taken as a start.", "The search's lowest state has opposed spins, whose couplings one determinant can't give, so the state with those spins parallel is given by our choice.", "Another state, with Sz = 1/2, was relaxed too, and in HSE06 lies 0.00 eV above this one, which is too close to tell which is the ground state. That one has opposed spins, and so is a mixture of spin states, whose own energies usually lie further apart."], "structure_in_HSE06": {"in_words": "One Sr lies 0.39 Å from a 6-fold site of Ga, with 7 O at 2.33 to 2.76 Å.", "atoms_as_element_x_y_z_spin": ["Sr 0.00 0.00 0.00 0.02", "O 2.03 0.00 1.15 0.00", "O -2.33 0.00 0.26 0.53", "O 0.60 2.03 -1.10 0.58", "O 0.62 -2.02 -1.11 0.58", "O -0.20 -1.69 1.74 0.01", "O -0.21 1.70 1.75 0.01", "O -2.50 0.02 2.52 0.43", "O 2.57 -2.98 -1.96 0.38", "O 2.57 2.98 -1.96 0.38"]}, "spin_on_all_atoms_by_element": {"HSE06": {"Ga": -0.05, "O": 3.04, "Sr": 0.02}, "DD-PBE0": {"Ga": -0.05, "O": 3.04, "Sr": 0.02}, "r²SCAN": {"Ga": -0.05, "O": 3.04, "Sr": 0.02}, "PBEsol": {"Ga": -0.03, "O": 3.01, "Sr": 0.02}}, "isotopes": {"⁸⁷Sr": {"I": "9/2", "γ/2π_MHz/T": -1.851, "Q_barn": 0.305, "natural_abundance_percent": 7.0, "tests_on_radicals": {"with s-like spin": {"all_electron_a_in_HSE06_MHz": -405, "VASP's_error_percent": {"HSE06": -2, "r²SCAN": 24, "PBEsol": -1}}, "VASP's_error_in_b_in_HSE06_percent": 8}}, "¹⁷O": {"I": "5/2", "γ/2π_MHz/T": -5.774, "Q_barn": -0.0256, "natural_abundance_percent": 0.038, "tests_on_radicals": {"with s-like spin": {"all_electron_a_in_HSE06_MHz": -275, "VASP's_error_percent": {"HSE06": 3, "r²SCAN": 15, "PBEsol": 6}}, "with pure p spin": {"all_electron_a_in_HSE06_MHz": -58.8, "VASP's_error_percent": {"HSE06": 5, "r²SCAN": 69, "PBEsol": 19}}, "VASP's_error_in_b_in_HSE06_percent": 2}}, "⁶⁹Ga": {"I": "3/2", "γ/2π_MHz/T": 10.248, "Q_barn": 0.171, "natural_abundance_percent": 60.108, "tests_on_radicals": {"with s-like spin": {"all_electron_a_in_HSE06_MHz": 1783, "VASP's_error_percent": {"HSE06": -1, "r²SCAN": -3, "PBEsol": 0}}, "with pure p spin": {"all_electron_a_in_HSE06_MHz": -310, "VASP's_error_percent": {"HSE06": 22, "r²SCAN": 31, "PBEsol": 5}}, "VASP's_error_in_b_in_HSE06_percent": -2}}}, "about_the_shells": "No symmetry was imposed on the runs. The approximate point group has those of the crystal's operations that keep the nearby atoms within 0.07 Å (0.2 Å in a flexible network, if its bonds match), and the main spins and their couplings within 15%, in HSE06 or on a mesh if one was run. Spins and tensors are averaged over it, since the supercell and its k-point often have less symmetry than the defect. Where they split like nuclei by more than that, the group found is too low. A shell is the nuclei of one element that lie about as far from the defect's middle and whose principal values match within about 5% of the largest, by symmetry or by chance. Its values are their mean, and its place, neighbours and axis are those of one of them. Only the defect's own atoms, those with the most spin and the most strongly coupled are given, and none that lies nearly as close to the defect's image in the next cell. The values are for one frozen structure, whose spin can be gathered on fewer atoms than ESR finds. A real centre that hops or tunnels between like distortions shows their average, and one on another of the host's sites may differ.", "approximate_point_group": "Cs", "shells": [{"nucleus": "⁸⁷Sr", "count": 1, "role": "the defect's own", "place_Å": "0.00 0.00 0.00", "from_the_nearest_atom_with_the_most_spin_Å": 2.38, "neighbours": "7 O at 2.33 to 2.76 Å", "spin_on_each_atom": {"HSE06": 0.018, "DD-PBE0": 0.018, "r²SCAN": 0.017, "PBEsol": 0.019}, "spin_in_its_sphere_in_HSE06": {"s": 0.002, "p": 0.013, "d": 0.006, "f": 0.003}, "isotropic_a_MHz": {"HSE06": -3.24, "DD-PBE0": -3.47, "r²SCAN": -3.63, "PBEsol": -1.01}, "axial_b_MHz": {"HSE06": -1.48, "DD-PBE0": -1.49, "r²SCAN": -1.55, "PBEsol": -1.57}, "principal_values_in_HSE06_MHz": [-6.21, -2.33, -1.17], "axis_of_b_in_HSE06": "0.00 1.00 0.00", "quadrupole_coupling_eQVzz/h_MHz": {"HSE06": -39.8, "DD-PBE0": -40.1, "r²SCAN": -38.9, "PBEsol": -37.6}, "η_in_HSE06": 0.06}, {"nucleus": "¹⁷O", "count": 2, "role": "the one with the most spin in HSE06", "place_Å": "0.62 -2.02 -1.11", "neighbours": "2 Ga at 1.88 to 2.04 Å and 1 Sr at 2.39 Å", "spin_on_each_atom": {"HSE06": 0.585, "DD-PBE0": 0.593, "r²SCAN": 0.538, "PBEsol": 0.473}, "spin_in_its_sphere_in_HSE06": {"s": 0.016, "p": 0.485}, "isotropic_a_MHz": {"HSE06": -31.3, "DD-PBE0": -31.7, "r²SCAN": -37.4, "PBEsol": -20.4}, "core's_part_of_a_in_HSE06_MHz": 25.7, "axial_b_MHz": {"HSE06": -30.1, "DD-PBE0": -30.6, "r²SCAN": -27.8, "PBEsol": -23.5}, "principal_values_in_HSE06_MHz": [-91.6, -1.36, -0.92], "axis_of_b_in_HSE06": "0.81 -0.48 -0.34", "quadrupole_coupling_eQVzz/h_MHz": {"HSE06": -9.06, "DD-PBE0": -9.25, "r²SCAN": -7.93, "PBEsol": -6.3}, "η_in_HSE06": 0.87}, {"nucleus": "¹⁷O", "count": 1, "place_Å": "-2.33 0.00 0.26", "from_the_nearest_atom_with_the_most_spin_Å": 3.82, "neighbours": "2 Ga at 1.87 Å and 1 Sr at 2.34 Å", "spin_on_each_atom": {"HSE06": 0.529, "DD-PBE0": 0.533, "r²SCAN": 0.496, "PBEsol": 0.448}, "spin_in_its_sphere_in_HSE06": {"s": 0.015, "p": 0.446}, "isotropic_a_MHz": {"HSE06": -31.3, "DD-PBE0": -31.9, "r²SCAN": -36.5, "PBEsol": -20.1}, "core's_part_of_a_in_HSE06_MHz": 23.9, "axial_b_MHz": {"HSE06": -28.2, "DD-PBE0": -28.5, "r²SCAN": -26.4, "PBEsol": -23.2}, "principal_values_in_HSE06_MHz": [-87.8, -3.29, -2.95], "axis_of_b_in_HSE06": "-0.16 0.00 0.99", "quadrupole_coupling_eQVzz/h_MHz": {"HSE06": -7.11, "DD-PBE0": -7.24, "r²SCAN": -6.28, "PBEsol": -4.98}, "η_in_HSE06": 0.92}, {"nucleus": "¹⁷O", "count": 1, "place_Å": "-2.50 0.02 2.52", "from_the_nearest_atom_with_the_most_spin_Å": 5.18, "neighbours": "3 Ga at 1.92 to 2.07 Å", "spin_on_each_atom": {"HSE06": 0.431, "DD-PBE0": 0.431, "r²SCAN": 0.415, "PBEsol": 0.388}, "spin_in_its_sphere_in_HSE06": {"s": 0.013, "p": 0.37}, "isotropic_a_MHz": {"HSE06": -27.9, "DD-PBE0": -28.3, "r²SCAN": -30.9, "PBEsol": -17.1}, "core's_part_of_a_in_HSE06_MHz": 20.2, "axial_b_MHz": {"HSE06": -23.4, "DD-PBE0": -23.5, "r²SCAN": -22.4, "PBEsol": -20.2}, "principal_values_in_HSE06_MHz": [-74.7, -4.53, -4.45], "axis_of_b_in_HSE06": "-0.15 0.00 0.99", "quadrupole_coupling_eQVzz/h_MHz": {"HSE06": -3.22, "DD-PBE0": -3.25, "r²SCAN": -2.7, "PBEsol": -1.87}, "η_in_HSE06": 0.19}, {"nucleus": "¹⁷O", "count": 2, "place_Å": "2.57 -2.98 -1.96", "from_the_nearest_atom_with_the_most_spin_Å": 2.33, "neighbours": "3 Ga at 1.87 to 2.09 Å", "spin_on_each_atom": {"HSE06": 0.375, "DD-PBE0": 0.371, "r²SCAN": 0.38, "PBEsol": 0.366}, "spin_in_its_sphere_in_HSE06": {"s": 0.012, "p": 0.323}, "isotropic_a_MHz": {"HSE06": -25.6, "DD-PBE0": -26.0, "r²SCAN": -29.3, "PBEsol": -17.1}, "core's_part_of_a_in_HSE06_MHz": 17.5, "axial_b_MHz": {"HSE06": -20.4, "DD-PBE0": -20.2, "r²SCAN": -20.4, "PBEsol": -18.9}, "principal_values_in_HSE06_MHz": [-66.4, -5.31, -5.11], "axis_of_b_in_HSE06": "0.93 -0.27 -0.26", "quadrupole_coupling_eQVzz/h_MHz": {"HSE06": -3.88, "DD-PBE0": -3.83, "r²SCAN": -3.73, "PBEsol": -3.24}, "η_in_HSE06": 0.89}, {"nucleus": "⁶⁹Ga", "count": 2, "place_Å": "-0.20 -1.61 -2.75", "from_the_nearest_atom_with_the_most_spin_Å": 1.88, "neighbours": "4 O at 1.81 to 1.88 Å", "spin_on_each_atom": {"HSE06": -0.004, "DD-PBE0": -0.004, "r²SCAN": -0.004, "PBEsol": -0.001}, "spin_in_its_sphere_in_HSE06": {"s": -0.003, "p": -0.006, "d": 0.004}, "isotropic_a_MHz": {"HSE06": -20.0, "DD-PBE0": -20.0, "r²SCAN": -21.3, "PBEsol": -17.4}, "axial_b_MHz": {"HSE06": 0.49, "DD-PBE0": 0.49, "r²SCAN": 0.5, "PBEsol": 0.52}, "principal_values_in_HSE06_MHz": [-20.8, -20.2, -19.0], "axis_of_b_in_HSE06": "-0.54 0.33 0.78", "quadrupole_coupling_eQVzz/h_MHz": {"HSE06": 22.7, "DD-PBE0": 23.0, "r²SCAN": 20.9, "PBEsol": 19.4}, "η_in_HSE06": 0.8}, {"nucleus": "⁶⁹Ga", "count": 2, "place_Å": "-3.15 -1.61 -0.24", "from_the_nearest_atom_with_the_most_spin_Å": 3.89, "neighbours": "4 O at 1.81 to 1.87 Å", "spin_on_each_atom": {"HSE06": -0.003, "DD-PBE0": -0.003, "r²SCAN": -0.004, "PBEsol": -0.001}, "spin_in_its_sphere_in_HSE06": {"s": -0.003, "p": -0.005, "d": 0.004}, "isotropic_a_MHz": {"HSE06": -18.4, "DD-PBE0": -18.4, "r²SCAN": -19.9, "PBEsol": -16.1}, "axial_b_MHz": {"HSE06": -0.28, "DD-PBE0": -0.28, "r²SCAN": -0.32, "PBEsol": -0.42}, "principal_values_in_HSE06_MHz": [-19.0, -18.2, -18.0], "axis_of_b_in_HSE06": "-0.68 0.72 -0.15", "quadrupole_coupling_eQVzz/h_MHz": {"HSE06": -31.0, "DD-PBE0": -31.2, "r²SCAN": -29.5, "PBEsol": -28.5}, "η_in_HSE06": 0.93}, {"nucleus": "⁶⁹Ga", "count": 2, "place_Å": "-1.54 1.60 3.02", "from_the_nearest_atom_with_the_most_spin_Å": 4.67, "neighbours": "4 O at 1.83 to 1.92 Å", "spin_on_each_atom": {"HSE06": -0.004, "DD-PBE0": -0.004, "r²SCAN": -0.004, "PBEsol": -0.002}, "spin_in_its_sphere_in_HSE06": {"s": -0.003, "p": -0.004, "d": 0.002}, "isotropic_a_MHz": {"HSE06": -15.9, "DD-PBE0": -15.8, "r²SCAN": -17.8, "PBEsol": -14.8}, "axial_b_MHz": {"HSE06": 0.22, "DD-PBE0": 0.23, "r²SCAN": 0.29, "PBEsol": 0.3}, "principal_values_in_HSE06_MHz": [-16.3, -15.9, -15.4], "quadrupole_coupling_eQVzz/h_MHz": {"HSE06": 25.9, "DD-PBE0": 26.0, "r²SCAN": 24.4, "PBEsol": 23.5}, "η_in_HSE06": 0.94}], "agreement_between_methods": {"about": "Each is against HSE06. The overlap is 1 − Σ|s − s′|/Σ(|s| + |s′|) over all atoms, and is 1 where their spins are the same. The counts and the mean are over the shells above that have a principal value of 5 MHz or more in HSE06, and the mean is of the changes' sizes, in the principal value whose axis lies nearest to that of HSE06's largest. DD-PBE0 has nearly HSE06's share of exact exchange in this host, so their agreement is little test.", "DD-PBE0": {"overlap_of_the_atoms'_spins": 0.99, "shells_with_the_same_sign_of_a": "8 of 8", "same_strongest_shell": true, "mean_change_in_the_largest_principal_value_percent": 1}, "r²SCAN": {"overlap_of_the_atoms'_spins": 0.95, "shells_with_the_same_sign_of_a": "8 of 8", "same_strongest_shell": true, "mean_change_in_the_largest_principal_value_percent": 6}, "PBEsol": {"overlap_of_the_atoms'_spins": 0.88, "shells_with_the_same_sign_of_a": "8 of 8", "same_strongest_shell": true, "mean_change_in_the_largest_principal_value_percent": 19}}, "host_crystal": {"space_group": "C2/m", "primitive_cell_Å": ["0.0000 3.0398 0.0000", "-1.3888 0.0000 5.6410", "6.1283 -1.5199 0.0022"], "supercell_matrix": [[-2, -2, -1], [-4, 1, 0], [1, -1, -2]], "nearest_image_Å": 12.6}, "run_times": ["a rough start in PBEsol or PBEsol+U, an HSE06 relaxation, and the couplings in HSE06 and then in the three other methods, in VASP (170 atoms): 9,560 s on 32 vCPUs (AMD EPYC).", "a rough start in PBEsol or PBEsol+U and an HSE06 relaxation of the other state, in VASP (170 atoms): 4,917 s on 32 vCPUs (AMD EPYC)."]}